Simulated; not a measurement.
{"formula": "NaMnF3", "space_group": "Pnma", "property": "the elastic constants, and the bulk, shear and Young's moduli", "method": {"name": "small strains, starting from the crystal as relaxed in revPBE", "program": "our DFT code", "run_in": "revPBE", "as_run": ["Our DFT code strained the relaxed crystal, in revPBE."], "in_general": "The cell is strained slightly along each independent direction, its atoms are relaxed, and the elastic constants are read from the stresses, in the ground state's own method and magnetic order. The moduli are Hill's means for a dense polycrystal at 0 K. They say how a perfect crystal gives at first, and nothing of when it yields or breaks. Our DFT code, VASP or ABINIT gives the forces and stresses, and our own scripts fit the constants to them. Outside our DFT code they also relax the atoms, and they correct VASP's stress for its cutoff."}, "notes": ["Our DFT code strained the relaxed crystal, in revPBE."], "values": {"bulk_modulus_in_GPa": 52, "shear_modulus_in_GPa": 24, "Young's_modulus_in_GPa": 62}, "structure": {"cell": {"a": 5.902, "b": 8.254, "c": 5.705}, "sites": [["Na", "4c", 0.0528, 0.25, 0.5139], ["Mn", "4a", 0, 0, 0], ["F", "4c", 0.4506, 0.25, 0.3876], ["F", "8d", 0.1979, 0.5597, 0.3054]], "relaxed_in": "revPBE", "starting_structure": "a measured one from the Crystallography Open Database"}, "notes_on_the_results": {"notes": ["Elastic constants in GPa (atoms relaxed under strains of about 1%, x along a and y in the plane of a and b): C₁₁ = 92.3, C₁₂ = 34.3, C₁₃ = 38.8, C₂₂ = 84.3, C₂₃ = 31.8, C₃₃ = 80.4, C₄₄ = 21.1, C₅₅ = 24.6, C₆₆ = 23.2.", "A polycrystal, by Hill's mean: bulk modulus 51.7 GPa, shear modulus 23.8 GPa, Young's modulus 61.9 GPa, Poisson's ratio 0.30."]}, "run_times": {"this_calculation": ["Our DFT code, revPBE relaxation in a fixed cell for the elastic constants, 7 runs (20 atoms, 72 k-points, spin-polarised): from 12 s to 53 s (both of those: 4 steps) on 16 vCPUs, summing to 2.5 min."]}}